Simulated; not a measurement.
{"series": "Core levels of the products of the adsorption of EtSH on bixbyite Y₂O₃(111)", "what_changes": "how the surface is ended", "about": "These values are gathered from the members' own records, and the series may have further members that aren't given here. A pair of members is compared in the methods that have both. The methods disagree on it if two put it in opposite orders, each by more than any stated margin, and it's otherwise too close to tell if one is within that margin. Signs are counted likewise. A percentage is null where the mean size is within the margin. Agreement between methods doesn't show that they're right.", "quantities": [{"quantity": "S 2p3/2 binding energy from the clean face's vacuum level, in eV", "methods_and_checks": ["Plane-wave PAW DFT in VASP 6.6.1, as the difference of total energies with and without a core hole, corrected on a surface for the hole's periodic images. Each functional takes the same structure, which r²SCAN+rVV10 in our DFT code relaxed, mostly from a learned potential's proposal. Each element's binding energies are tied to one measured line, so the functionals' agreement on their size shows little, and it's their changes between members that test them. The runs have a frozen core, and on our test molecules r²SCAN's 2p shifts of Al, Si, P and S were on average 6 to 7% larger than all-electron PySCF's, by up to 0.6 eV, and some metals' were off by as large a share or more. A small shift whose initial- and final-state parts nearly cancel can be off by a larger one. A member with unlike atoms of an element gives the sort that its note names. Unless the quantity names an element, that atom can be of another element from one member to the next, as the one that binds comes first. Outside metals each face has its own zero, its vacuum level, so a change of binding energy between faces includes that of their potentials, and spectra wouldn't show it as it stands. Members can differ in their site and coverage, and their own records have the known errors."], "members": [{"member": "bare bixbyite Y₂O₃(111)", "note": "2p3/2 of S in C2H5S, bonded to C, and to 3 Y of the surface; its sort is unchecked against measurements", "r²SCAN": 166.3, "HSE06": 166.32, "PBEsol": 166.42}, {"member": "fluorinated bixbyite Y₂O₃(111), with 3.1 bridging F per nm²", "note": "2p3/2 of S in C2H5S, bonded to C, and to 3 Y of the surface; its sort is unchecked against measurements", "r²SCAN": 166.11, "HSE06": 166.14, "PBEsol": 166.26}, {"member": "hydroxylated bixbyite Y₂O₃(111), with 3.1 bridging OH per nm²", "note": "2p3/2 of S in C2H5S, bonded to C, and to 2 Y of the surface; its sort is unchecked against measurements", "r²SCAN": 165.3, "HSE06": 165.31, "PBEsol": 165.44}], "agreement": {"margin": 0.1, "all methods": {"on_each_member's_sign": {"agree": 3, "disagree": 0}, "on_each_pair's_order": {"agree": 3, "disagree": 0}}, "HSE06 against r²SCAN": {"on_each_member's_sign": {"agree": 3, "disagree": 0}, "on_each_pair's_order": {"agree": 3, "disagree": 0}, "mean_difference": 0.02, "mean_absolute_difference_as_percent_of_the_mean_size": 0.0, "mean_absolute_difference_in_changes_between_members_as_percent_of_their_mean_size": 2.0}, "PBEsol against r²SCAN": {"on_each_member's_sign": {"agree": 3, "disagree": 0}, "on_each_pair's_order": {"agree": 3, "disagree": 0}, "mean_difference": 0.137, "mean_absolute_difference_as_percent_of_the_mean_size": 0.1, "mean_absolute_difference_in_changes_between_members_as_percent_of_their_mean_size": 3.0}}}, {"quantity": "shift from free EtSH's S bonded to H and C, in eV", "methods_and_checks": ["Plane-wave PAW DFT in VASP 6.6.1, as the difference of total energies with and without a core hole, corrected on a surface for the hole's periodic images. Each functional takes the same structure, which r²SCAN+rVV10 in our DFT code relaxed, mostly from a learned potential's proposal. Each element's binding energies are tied to one measured line, so the functionals' agreement on their size shows little, and it's their changes between members that test them. The runs have a frozen core, and on our test molecules r²SCAN's 2p shifts of Al, Si, P and S were on average 6 to 7% larger than all-electron PySCF's, by up to 0.6 eV, and some metals' were off by as large a share or more. A small shift whose initial- and final-state parts nearly cancel can be off by a larger one. A member with unlike atoms of an element gives the sort that its note names. Unless the quantity names an element, that atom can be of another element from one member to the next, as the one that binds comes first. Outside metals each face has its own zero, its vacuum level, so a change of binding energy between faces includes that of their potentials, and spectra wouldn't show it as it stands. Members can differ in their site and coverage, and their own records have the known errors."], "members": [{"member": "bare bixbyite Y₂O₃(111)", "note": "2p3/2 of S in C2H5S, bonded to C, and to 3 Y of the surface; counted from free EtSH's S bonded to H and C; its sort is unchecked against measurements", "r²SCAN": -2.87, "HSE06": -2.87, "PBEsol": -2.79}, {"member": "fluorinated bixbyite Y₂O₃(111), with 3.1 bridging F per nm²", "note": "2p3/2 of S in C2H5S, bonded to C, and to 3 Y of the surface; counted from free EtSH's S bonded to H and C; its sort is unchecked against measurements", "r²SCAN": -3.06, "HSE06": -3.06, "PBEsol": -2.95}, {"member": "hydroxylated bixbyite Y₂O₃(111), with 3.1 bridging OH per nm²", "note": "2p3/2 of S in C2H5S, bonded to C, and to 2 Y of the surface; counted from free EtSH's S bonded to H and C; its sort is unchecked against measurements", "r²SCAN": -3.87, "HSE06": -3.89, "PBEsol": -3.78}], "agreement": {"margin": 0.1, "all methods": {"on_each_member's_sign": {"agree": 3, "disagree": 0}, "on_each_pair's_order": {"agree": 3, "disagree": 0}}, "HSE06 against r²SCAN": {"on_each_member's_sign": {"agree": 3, "disagree": 0}, "on_each_pair's_order": {"agree": 3, "disagree": 0}, "mean_difference": -0.00667, "mean_absolute_difference_as_percent_of_the_mean_size": 0.2, "mean_absolute_difference_in_changes_between_members_as_percent_of_their_mean_size": 2.0}, "PBEsol against r²SCAN": {"on_each_member's_sign": {"agree": 3, "disagree": 0}, "on_each_pair's_order": {"agree": 3, "disagree": 0}, "mean_difference": 0.0933, "mean_absolute_difference_as_percent_of_the_mean_size": 2.9, "mean_absolute_difference_in_changes_between_members_as_percent_of_their_mean_size": 3.0}}}, {"quantity": "C 1s binding energy from the clean face's vacuum level, in eV", "methods_and_checks": ["Plane-wave PAW DFT in VASP 6.6.1, as the difference of total energies with and without a core hole, corrected on a surface for the hole's periodic images. Each functional takes the same structure, which r²SCAN+rVV10 in our DFT code relaxed, mostly from a learned potential's proposal. Each element's binding energies are tied to one measured line, so the functionals' agreement on their size shows little, and it's their changes between members that test them. The runs have a frozen core, and on our test molecules r²SCAN's 2p shifts of Al, Si, P and S were on average 6 to 7% larger than all-electron PySCF's, by up to 0.6 eV, and some metals' were off by as large a share or more. A small shift whose initial- and final-state parts nearly cancel can be off by a larger one. A member with unlike atoms of an element gives the sort that its note names. Unless the quantity names an element, that atom can be of another element from one member to the next, as the one that binds comes first. Outside metals each face has its own zero, its vacuum level, so a change of binding energy between faces includes that of their potentials, and spectra wouldn't show it as it stands. Members can differ in their site and coverage, and their own records have the known errors."], "members": [{"member": "bare bixbyite Y₂O₃(111)", "note": "1s of C in C2H5S, bonded to 2 H, C and S; its sort is unchecked against measurements", "r²SCAN": 290.18, "HSE06": 290.22, "PBEsol": 290.18}, {"member": "fluorinated bixbyite Y₂O₃(111), with 3.1 bridging F per nm²", "note": "1s of C in C2H5S, bonded to 2 H, C and S; its sort is unchecked against measurements", "r²SCAN": 289.99, "HSE06": 290.03, "PBEsol": 290.01}, {"member": "hydroxylated bixbyite Y₂O₃(111), with 3.1 bridging OH per nm²", "note": "1s of C in C2H5S, bonded to 2 H, C and S; its sort is unchecked against measurements", "r²SCAN": 289.3, "HSE06": 289.33, "PBEsol": 289.31}], "agreement": {"margin": 0.1, "all methods": {"on_each_member's_sign": {"agree": 3, "disagree": 0}, "on_each_pair's_order": {"agree": 3, "disagree": 0}}, "HSE06 against r²SCAN": {"on_each_member's_sign": {"agree": 3, "disagree": 0}, "on_each_pair's_order": {"agree": 3, "disagree": 0}, "mean_difference": 0.0367, "mean_absolute_difference_as_percent_of_the_mean_size": 0.0, "mean_absolute_difference_in_changes_between_members_as_percent_of_their_mean_size": 1.1}, "PBEsol against r²SCAN": {"on_each_member's_sign": {"agree": 3, "disagree": 0}, "on_each_pair's_order": {"agree": 3, "disagree": 0}, "mean_difference": 0.01, "mean_absolute_difference_as_percent_of_the_mean_size": 0.0, "mean_absolute_difference_in_changes_between_members_as_percent_of_their_mean_size": 2.3}}}, {"quantity": "shift from free EtSH's C bonded to 2 H, C and S, in eV", "methods_and_checks": ["Plane-wave PAW DFT in VASP 6.6.1, as the difference of total energies with and without a core hole, corrected on a surface for the hole's periodic images. Each functional takes the same structure, which r²SCAN+rVV10 in our DFT code relaxed, mostly from a learned potential's proposal. Each element's binding energies are tied to one measured line, so the functionals' agreement on their size shows little, and it's their changes between members that test them. The runs have a frozen core, and on our test molecules r²SCAN's 2p shifts of Al, Si, P and S were on average 6 to 7% larger than all-electron PySCF's, by up to 0.6 eV, and some metals' were off by as large a share or more. A small shift whose initial- and final-state parts nearly cancel can be off by a larger one. A member with unlike atoms of an element gives the sort that its note names. Unless the quantity names an element, that atom can be of another element from one member to the next, as the one that binds comes first. Outside metals each face has its own zero, its vacuum level, so a change of binding energy between faces includes that of their potentials, and spectra wouldn't show it as it stands. Members can differ in their site and coverage, and their own records have the known errors."], "members": [{"member": "bare bixbyite Y₂O₃(111)", "note": "1s of C in C2H5S, bonded to 2 H, C and S; counted from free EtSH's C bonded to 2 H, C and S; its sort is unchecked against measurements", "r²SCAN": -1.36, "HSE06": -1.33, "PBEsol": -1.4}, {"member": "fluorinated bixbyite Y₂O₃(111), with 3.1 bridging F per nm²", "note": "1s of C in C2H5S, bonded to 2 H, C and S; counted from free EtSH's C bonded to 2 H, C and S; its sort is unchecked against measurements", "r²SCAN": -1.55, "HSE06": -1.52, "PBEsol": -1.57}, {"member": "hydroxylated bixbyite Y₂O₃(111), with 3.1 bridging OH per nm²", "note": "1s of C in C2H5S, bonded to 2 H, C and S; counted from free EtSH's C bonded to 2 H, C and S; its sort is unchecked against measurements", "r²SCAN": -2.24, "HSE06": -2.23, "PBEsol": -2.27}], "agreement": {"margin": 0.1, "all methods": {"on_each_member's_sign": {"agree": 3, "disagree": 0}, "on_each_pair's_order": {"agree": 3, "disagree": 0}}, "HSE06 against r²SCAN": {"on_each_member's_sign": {"agree": 3, "disagree": 0}, "on_each_pair's_order": {"agree": 3, "disagree": 0}, "mean_difference": 0.0233, "mean_absolute_difference_as_percent_of_the_mean_size": 1.4, "mean_absolute_difference_in_changes_between_members_as_percent_of_their_mean_size": 2.3}, "PBEsol against r²SCAN": {"on_each_member's_sign": {"agree": 3, "disagree": 0}, "on_each_pair's_order": {"agree": 3, "disagree": 0}, "mean_difference": -0.03, "mean_absolute_difference_as_percent_of_the_mean_size": 1.7, "mean_absolute_difference_in_changes_between_members_as_percent_of_their_mean_size": 2.3}}}, {"quantity": "shift from free EtSH's C bonded to 3 H and C, in eV", "methods_and_checks": ["Plane-wave PAW DFT in VASP 6.6.1, as the difference of total energies with and without a core hole, corrected on a surface for the hole's periodic images. Each functional takes the same structure, which r²SCAN+rVV10 in our DFT code relaxed, mostly from a learned potential's proposal. Each element's binding energies are tied to one measured line, so the functionals' agreement on their size shows little, and it's their changes between members that test them. The runs have a frozen core, and on our test molecules r²SCAN's 2p shifts of Al, Si, P and S were on average 6 to 7% larger than all-electron PySCF's, by up to 0.6 eV, and some metals' were off by as large a share or more. A small shift whose initial- and final-state parts nearly cancel can be off by a larger one. A member with unlike atoms of an element gives the sort that its note names. Unless the quantity names an element, that atom can be of another element from one member to the next, as the one that binds comes first. Outside metals each face has its own zero, its vacuum level, so a change of binding energy between faces includes that of their potentials, and spectra wouldn't show it as it stands. Members can differ in their site and coverage, and their own records have the known errors."], "members": [{"member": "bare bixbyite Y₂O₃(111)", "note": "1s of C in C2H5S, bonded to 3 H and C; counted from free EtSH's C bonded to 3 H and C; its sort is unchecked against measurements", "r²SCAN": -1.13, "HSE06": -1.11, "PBEsol": -1.16}, {"member": "fluorinated bixbyite Y₂O₃(111), with 3.1 bridging F per nm²", "note": "1s of C in C2H5S, bonded to 3 H and C; counted from free EtSH's C bonded to 3 H and C; its sort is unchecked against measurements", "r²SCAN": -1.34, "HSE06": -1.33, "PBEsol": -1.35}, {"member": "hydroxylated bixbyite Y₂O₃(111), with 3.1 bridging OH per nm²", "note": "1s of C in C2H5S, bonded to 3 H and C; counted from free EtSH's C bonded to 3 H and C; its sort is unchecked against measurements", "r²SCAN": -1.78, "HSE06": -1.77, "PBEsol": -1.81}], "agreement": {"margin": 0.1, "all methods": {"on_each_member's_sign": {"agree": 3, "disagree": 0}, "on_each_pair's_order": {"agree": 3, "disagree": 0}}, "HSE06 against r²SCAN": {"on_each_member's_sign": {"agree": 3, "disagree": 0}, "on_each_pair's_order": {"agree": 3, "disagree": 0}, "mean_difference": 0.0133, "mean_absolute_difference_as_percent_of_the_mean_size": 0.9, "mean_absolute_difference_in_changes_between_members_as_percent_of_their_mean_size": 1.5}, "PBEsol against r²SCAN": {"on_each_member's_sign": {"agree": 3, "disagree": 0}, "on_each_pair's_order": {"agree": 3, "disagree": 0}, "mean_difference": -0.0233, "mean_absolute_difference_as_percent_of_the_mean_size": 1.6, "mean_absolute_difference_in_changes_between_members_as_percent_of_their_mean_size": 3.1}}}, {"quantity": "shift from the substrate's own line, of a surface atom that the species has changed, in eV", "methods_and_checks": ["Plane-wave PAW DFT in VASP 6.6.1, as the difference of total energies with and without a core hole, corrected on a surface for the hole's periodic images. Each functional takes the same structure, which r²SCAN+rVV10 in our DFT code relaxed, mostly from a learned potential's proposal. Each element's binding energies are tied to one measured line, so the functionals' agreement on their size shows little, and it's their changes between members that test them. The runs have a frozen core, and on our test molecules r²SCAN's 2p shifts of Al, Si, P and S were on average 6 to 7% larger than all-electron PySCF's, by up to 0.6 eV, and some metals' were off by as large a share or more. A small shift whose initial- and final-state parts nearly cancel can be off by a larger one. A member with unlike atoms of an element gives the sort that its note names. Unless the quantity names an element, that atom can be of another element from one member to the next, as the one that binds comes first. Outside metals each face has its own zero, its vacuum level, so a change of binding energy between faces includes that of their potentials, and spectra wouldn't show it as it stands. Members can differ in their site and coverage, and their own records have the known errors."], "members": [{"member": "bare bixbyite Y₂O₃(111)", "note": "3d5/2 of surface Y bonded to 5 O, and to S of the species; its sort is unchecked against measurements", "r²SCAN": 0.15, "HSE06": 0.15, "PBEsol": 0.13}, {"member": "fluorinated bixbyite Y₂O₃(111), with 3.1 bridging F per nm²", "note": "3d5/2 of surface Y bonded to 5 O, and to S of the species; its sort is unchecked against measurements", "r²SCAN": 0.36, "HSE06": 0.36, "PBEsol": 0.32}, {"member": "hydroxylated bixbyite Y₂O₃(111), with 3.1 bridging OH per nm²", "note": "3d5/2 of surface Y bonded to 5 O, and to S of the species; its sort is unchecked against measurements", "r²SCAN": 0.31, "HSE06": 0.32, "PBEsol": 0.27}], "agreement": {"margin": 0.1, "all methods": {"on_each_member's_sign": {"agree": 3, "disagree": 0}, "on_each_pair's_order": {"agree": 2, "disagree": 0, "too_close_to_tell": 1}}, "HSE06 against r²SCAN": {"on_each_member's_sign": {"agree": 3, "disagree": 0}, "on_each_pair's_order": {"agree": 2, "disagree": 0, "too_close_to_tell": 1}, "mean_difference": 0.00333, "mean_absolute_difference_as_percent_of_the_mean_size": 1.2, "mean_absolute_difference_in_changes_between_members_as_percent_of_their_mean_size": 4.8}, "PBEsol against r²SCAN": {"on_each_member's_sign": {"agree": 3, "disagree": 0}, "on_each_pair's_order": {"agree": 2, "disagree": 0, "too_close_to_tell": 1}, "mean_difference": -0.0333, "mean_absolute_difference_as_percent_of_the_mean_size": 12.2, "mean_absolute_difference_in_changes_between_members_as_percent_of_their_mean_size": 9.5}}}]}